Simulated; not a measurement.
{"formula": "CsErP2O7", "space_group": "P2_1/c", "property": "lattice thermal conductivity", "of": {"temperature_K": 300}, "method": {"name": "the phonons' Boltzmann equation with three-phonon, four-phonon and isotope scattering, and wave-like tunnelling between branches, on forces from r²SCAN", "program": "Our DFT code, and phono3py 4.13, with our own scripts for the force constants, the four-phonon rates and the isotopes' scattering", "known_error": "In our test of r²SCAN near 300 K on 44 crystals that are bonded in three dimensions, it lay typically 13% above single crystals' measured values and 50% above polycrystals', and one in ten was off by a factor of 2. Our first tests had four-phonon rates from the quartic constants alone. With this record's method, on r²SCAN's or r²SCAN+rVV10's forces from our DFT code, 68 crystals' conductivities near 300 K lay a median of 12% above their measured values, and missed them by a factor of 1.3 on average. Most of those have no molecular ion."}, "notes": ["The crystal is taken as perfectly ordered, and any mixing of its elements on one kind of site, as in a solid solution, would usually lower the conductivity, and greatly if their masses differ widely.", "The conductivity is a mean over directions, for the perfect lattice as it is at 0 K, whether or not that survives to this temperature.", "The force constants were fitted to the forces in 70 randomly displaced supercells, with Born charges found by perturbation theory in our DFT code with r²SCAN.", "The strongest bonds set the cubic forces' share, which says little of a loosely held atom.", "The carriers' medians are weighted by the heat that each mode carries, and that of the free path needn't be the product of the other two. These medians follow whichever modes still carry the heat, so more scattering can raise them.", "Branches are counted from the lowest at each wavevector.", "The phonons' mesh has 125 wavevectors, and a listed mode's share of the heat is that of all its equivalent wavevectors together. The modes nearest Γ also stand for the longer waves that the mesh misses, so their shares, and those of the lowest frequencies, depend on the mesh.", "Tunnelling between branches is in the conductivity, and is left out of the shares of the heat and of the medians.", "The 4f levels of Er, which scatter phonons and hold heat in a real crystal, are left out.", "Wavevectors q are in the reciprocal axes of the conventional cell.", "Our tests of these vibrations against measurement had no crystal with a partly filled 4f shell in the core.", "The remaining notes are on the crystal's structure and ground state.", "Er is calculated as trivalent, with its 4f electrons held in the core, so their moment and levels are left out. Its PAW file is pslibrary's, regenerated with an added f projector that was set by agreement with VASP.", "The gap in r²SCAN is usually too narrow, but the 4f levels that are left out, above all Pr's and Tb's, can really lie inside a wide gap, and make the real one narrower still."], "values": {"conductivity_W_per_m_K": 0.96, "conductivity_by_axis_W_per_m_K": {"a": 0.96, "b": 0.87, "c": 1.0}, "isotopically_pure_conductivity_W_per_m_K": 0.96, "conductivity_in_100_nm_grains_W_per_m_K": 0.84, "conductivity_by_axis_within_one_100_nm_grain_W_per_m_K": {"a": 0.84, "b": 0.74, "c": 0.94}, "frequency_below_which_heat_is_carried_in_100_nm_grains_cm-1": {"50%": 50, "90%": 367}, "percent_of_heat_by_the_lowest_three_branches_in_100_nm_grains": 47, "lattice_thermal_diffusivity_mm2_per_s": 0.56, "isochoric_heat_capacity_MJ_per_m3_K": 1.7, "heat_carriers": {"median_free_path_nm": 7.3, "median_speed_km_per_s": 1.8, "median_lifetime_ps": 5.1, "percent_of_heat_capacity_that_carries_half_the_heat": 0.81}, "frequency_below_which_heat_is_carried_cm-1": {"50%": 37, "90%": 253}, "percent_of_heat_by_frequency_cm-1": {"0 to 100": 78, "100 to 200": 11, "200 to 300": 1, "300 to 400": 2, "400 to 500": 2, "500 to 600": 3, "over 600": 3}, "percent_of_heat_by_branch": {"1": 21, "2": 23, "3": 11, "4": 1, "5": 1, "6": 1, "7 to 132": 43}, "modes_that_carry_the_most_heat": [{"branch": 2, "at": "q = (0, 1/5, 0)", "equivalent_wavevectors": 2, "frequency_cm-1": 21, "speed_km_per_s": 3.1, "lifetime_ps": 26, "percent_of_heat": 4.4}, {"branch": 3, "at": "q = (1/5, 0, 0)", "equivalent_wavevectors": 2, "frequency_cm-1": 34, "speed_km_per_s": 3.9, "lifetime_ps": 7.9, "percent_of_heat": 3.3}, {"branch": 2, "at": "q = (1/5, 0, 0)", "equivalent_wavevectors": 2, "frequency_cm-1": 28, "speed_km_per_s": 2.9, "lifetime_ps": 14, "percent_of_heat": 3.3}, {"branch": 1, "at": "q = (0, 1/5, 1/5)", "equivalent_wavevectors": 4, "frequency_cm-1": 26, "speed_km_per_s": 2.4, "lifetime_ps": 13, "percent_of_heat": 3.0}, {"branch": 2, "at": "q = (1/5, 1/5, 0)", "equivalent_wavevectors": 4, "frequency_cm-1": 25, "speed_km_per_s": 2.1, "lifetime_ps": 15, "percent_of_heat": 2.9}, {"branch": 3, "at": "q = (0, 1/5, 0)", "equivalent_wavevectors": 2, "frequency_cm-1": 25, "speed_km_per_s": 3.5, "lifetime_ps": 13, "percent_of_heat": 2.8}, {"branch": 1, "at": "q = (0, 1/5, 0)", "equivalent_wavevectors": 2, "frequency_cm-1": 13, "speed_km_per_s": 2.1, "lifetime_ps": 32, "percent_of_heat": 2.6}, {"branch": 2, "at": "q = (0, 1/5, 1/5)", "equivalent_wavevectors": 4, "frequency_cm-1": 26, "speed_km_per_s": 2.4, "lifetime_ps": 10, "percent_of_heat": 2.4}], "heat_capacity_weighted_anharmonic_linewidth_percent_of_frequency": 2.8, "cubic_forces_at_classical_thermal_displacements_percent_of_harmonic": 13, "four_phonon_percent_of_heat_carrying_phonons_scattering": 13, "tunnelling_percent_of_conductivity": 27}, "structure": {"cell": {"a": 7.912, "b": 10.836, "c": 8.769, "beta": 104.43}, "sites": [["Cs", "4e", 0.1972, 0.19, 0.0528], ["Er", "4e", 0.2368, 0.5993, 0.2545], ["P", "4e", 0.1309, 0.5966, 0.8236], ["P", "4e", 0.4255, 0.6299, 0.6834], ["O", "4e", 0.0024, 0.503, 0.73], ["O", "4e", 0.0856, 0.7268, 0.761], ["O", "4e", 0.1512, 0.5869, 0.9985], ["O", "4e", 0.3185, 0.5606, 0.7941], ["O", "4e", 0.3255, 0.6052, 0.5151], ["O", "4e", 0.3956, 0.0701, 0.773], ["O", "4e", 0.4374, 0.7344, 0.2279]], "relaxed_in": "r²SCAN", "starting_structure": "a calculated one from the Materials Project"}, "ground_state": {"method": "r²SCAN", "program": "our DFT code", "energy_above_hull_meV_per_atom": 0, "magnetic_order_without_4f_moments": "none"}, "notes_on_the_results": {"notes": ["The isotopes' scattering is by Tamura's formula, with each atom's density of modes from our own sum over 7,575 wavevectors, in place of phono3py's widths.", "The four-phonon rates are our own sum of the golden rule. Beside the quartic constants, their amplitude has the cubic ones in second order, which cancel much of the quartic term where stiff bonds swing.", "Resonances, which the three-phonon rates already count, are subtracted from the four-phonon ones, and a rate that then falls below zero is set to zero.", "The mean conductivity may not be converged, since in the relaxation-time approximation it changes by 11% between a coarser mesh of phonons and this one.", "The conductivity would be 12% higher without four-phonon scattering, and unchanged in the relaxation-time approximation.", "Our own correction for the longest sound waves, which phono3py's mesh samples poorly, gives 12% of the conductivity.", "The grains' walls are taken to scatter every phonon. The conductivity in grains includes 0.26 W/(m K) of tunnelling, which was calculated again with the walls' scattering added to the modes' widths. The values by axis within one grain include tunnelling.", "Tunnelling isn't calculated again for the mean values without four-phonon scattering and with one isotope of each element, but is held at 0.26 W/(m K).", "By the fitted force constants, the lowest optical mode at Γ is 42 cm⁻¹, with 85% of its kinetic energy on Cs; and the lowest mode of the waves that double the cell, at q = (0, 1/2, 0), is 32 cm⁻¹, moving the atoms mostly along c, with 42% of its kinetic energy on Cs, 28% on Er, 20% on O and 10% on P. Under 40 cm⁻¹ the fit can be off by tens of cm⁻¹, and can hide a weak instability. A mode can be low because its atoms are heavy, so these shares needn't show which atom is held most loosely.", "A separate calculation of its harmonic spectrum, by frozen waves, found no imaginary mode at its own wavevectors."]}, "run_times": {"this_property": ["Drawing of randomly displaced supercells: 5 s on 4 vCPUs (AMD EPYC).", "Our DFT code, r²SCAN single point, 74 runs: from 8 s (132 atoms, 2 k-points) to 72 s (220 atoms, 2 k-points) on 16 vCPUs, summing to 31 min.", "Our DFT code, r²SCAN DFPT permittivity and Born charges with their ground state (44 atoms, 16 k-points): 4.9 min on 16 vCPUs (AMD EPYC).", "phono3py and our own script, phonon Boltzmann transport with three-phonon scattering and randomly sampled four-phonon processes, after a fit of force constants to given forces (44 atoms, 125 three-phonon q-points): 26 min on 16 vCPUs (AMD EPYC).", "Together these used 16 vCPU-hours."]}}